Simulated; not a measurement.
{"step": "SiF4* → SiF3* + F*", "covered_by": "Si*, 14 in the cell, or 14.4 a nm²", "face": "CsCl-type RuSi(110)", "about": "Part of a network of reactions for the thermal atomic layer deposition of RuSi on itself. The slab was cut from the crystal at rev-vdW-DF2's lattice (a = 2.931 Å), and is 6.3 Å thick, with its lowest 50% of atoms held and Ru and Si outermost. In rev-vdW-DF2 it had the lowest surface energy of 8 endings of 5 low-index faces that aren't polar, each in its smallest cell, at chemical potentials midway between those of the film's equilibria with its two neighbouring solids. In rev-vdW-DF2's tests of this slab with Cl, CO and an adatom, a finer k-mesh than the energies' moved an energy of adsorption by up to 0.03 eV (1.5%), a wider cell (where the site was the same) by 0.02 eV (1.1%), and more held layers by 0.04 eV (2.2%), where the percentages are of those energies' mean size. The film is taken to be this form of the crystal, though it may grow in another, or be amorphous.", "method": "Plane-wave PAW DFT in our DFT code. rev-vdW-DF2 made the structures and vibrations, from starts that learned potentials proposed, and r²SCAN+rVV10, optB88-vdW and RPBE are single points on those structures. optB88-vdW is close kin to rev-vdW-DF2, so their agreement shows little. RPBE has no dispersion, so it binds large fragments too weakly, to the slab and to each other. A star marks what is adsorbed. Energies are electronic, with no zero-point energy unless they say so. PET-MAD ran with D3 dispersion. The slab is Ru32Si32, with its lowest 32 atoms held, in a cell of 0.97 nm² by 27.5 Å, with a dipole correction. Its k-mesh is 2×2 shifted for structures and 3×3 for energies, which are extrapolated from a Gaussian smearing of 0.2 eV. Each energy had a search for lower electronic states. rev-vdW-DF2's also tested for a magnet, and the other methods have spin only where it found one. In a bond or a structure the slab's atoms are marked (s) and the layer's (l), and z is from the slab's highest atom under the layer alone. Atoms count as bonded within 1.22 times the sum of their covalent radii plus 0.1 Å, and hollows of different stacking aren't told apart. Wavenumbers are with the slab held still, so by the reduced mass the stretch of a bond to one of its atoms is too low, by up to about half where that atom is much the lighter. The layer is held still too, so the stretch of a heavy atom's bond to one of its light atoms can be several times too low. The layer serves as the surface. Its atoms stay near their places in the lowest arrangement found in which all touch the slab, and none of the slab's moves by over about 1.8 Å. Each energy is taken against that layer alone. Whatever the equation names is added to the whole layer. Whether such a layer would form, or last at a process's temperature, isn't tested here. Each reactant and product is at its lowest found, in a cell of its own with the whole layer. But SiF4* was sought by landing the free molecule, so a lower form may lie behind a barrier. A path may pass through such a form, and the values still count from the given one.", "the_layer_alone_in_rev-vdW-DF2": {"copies_by_their_bonds": {"Si to 1 Ru and 1 Si": 10, "Si to 2 Ru and 1 Si": 4}, "contacts_of_bonding_length_between_copies": {"Si–Si": 22}}, "search": "The learned potential PET-MAD began 18 scans and 40 guesses with the bonds half made, and refined the lowest. DFT tried 3 of its lowest paths, and a lower one may exist. Moves between sites are taken to be faster than the step.", "known_errors": ["Against 15 barriers of small molecules on Ru, Rh, Ir and NiAl, derived from measurements (three are those of functionals that match molecular beams, one of them RPBE), the mean absolute error was 0.41 eV (46% of the mean size) in rev-vdW-DF2, 0.50 (55%) in r²SCAN+rVV10, 0.35 (39%) in optB88-vdW and 0.16 (18%) in RPBE. On average rev-vdW-DF2 put the 7 from the gas 0.56 eV (77%) too low, the 5 splittings on the surface 0.29 eV (31%) too low and the 3 recombinations 0.28 eV (22%) too high. In rev-vdW-DF2, 29 differences between them of over 0.2 eV (0.87 on average) were 58% off, and 86% had the right sign. So rev-vdW-DF2 missed our pass mark (0.2 eV and 25%, with differences under 50% off and 85% right in sign). RPBE met it. Trends between faces are barely tested. No measured case had a halogen, a precursor or a large ligand, or was on Mo or a silicide.", "That check is of clean faces. Among spectators only two values were checked, water's binding among O on Ru and CO's barrier to burning among O on Rh (with 0.44 of a layer, against the measured 0.5), and the mean absolute error was 0.18 eV (20% of the mean size) in rev-vdW-DF2, 0.33 (37%) in r²SCAN+rVV10, 0.18 (21%) in optB88-vdW and 0.27 (30%) in RPBE. These are too few for a pass.", "A lower arrangement may exist. A fragment that is no step's reactant has seldom had such a start.", "Of 161 random states and tops on covered faces, a search twice as long from another seed found one lower by over 0.1 eV for 29 (18%), by 1.12 eV at most, and only a higher one for 25. It found one for 1 of the 2 that had none.", "In 14 random cases with no spin in the narrower cells, VASP's r²SCAN+rVV10 gave the saddles' heights over their two ends within 0.008 eV of this program's on average (1.0% of their mean size), and 0.04 eV at worst."], "outcome": "The top is a saddle that was converged on DFT's forces, with a negative curvature along its mode. DFT relaxations from its two sides gave the structures before and after it. Those could stop at 0.05 eV/Å, so either may be a shelf and no true minimum.", "top_above_the_reactants_eV": {"covered": {"rev-vdW-DF2": 0.96, "r²SCAN+rVV10": 1.08, "optB88-vdW": 0.96, "RPBE": 1.38, "range": "0.42 eV, 38% of their mean size (0.12 eV without RPBE)"}, "clean": {"rev-vdW-DF2": 0.87, "r²SCAN+rVV10": 0.93, "optB88-vdW": 0.89, "RPBE": 1.3}}, "top_above_the_free_molecule_eV": {"covered": {"rev-vdW-DF2": 0.74, "r²SCAN+rVV10": 0.81, "optB88-vdW": 0.66, "RPBE": 1.46, "range": "0.80 eV, 87% of their mean size (0.15 eV without RPBE)", "signs": "agree"}, "clean": {"rev-vdW-DF2": 0.67, "r²SCAN+rVV10": 0.66, "optB88-vdW": 0.61, "RPBE": 1.4}}, "top_above_the_products_eV": {"covered": {"rev-vdW-DF2": 1.18, "r²SCAN+rVV10": 1.11, "optB88-vdW": 1.28, "RPBE": 1.58, "range": "0.47 eV, 37% of their mean size (0.17 eV without RPBE)"}, "clean": {"rev-vdW-DF2": 1.17, "r²SCAN+rVV10": 1.16, "optB88-vdW": 1.27, "RPBE": 1.37}}, "reaction_energy_eV": {"covered": {"rev-vdW-DF2": -0.22, "r²SCAN+rVV10": -0.04, "optB88-vdW": -0.33, "RPBE": -0.2, "range": "0.29 eV, 147% of their mean size (0.29 eV without RPBE)", "signs": "agree"}, "clean": {"rev-vdW-DF2": -0.3, "r²SCAN+rVV10": -0.22, "optB88-vdW": -0.38, "RPBE": -0.06}}, "rise_of_the_top_from_the_clean_face_eV": {"rev-vdW-DF2": 0.07, "r²SCAN+rVV10": 0.15, "optB88-vdW": 0.04, "RPBE": 0.06, "range": "0.11 eV, of values near zero (0.11 eV without RPBE)", "signs": "agree"}, "rates": {"about": "By transition-state theory, at kT/h over the highest in free energy of the top and the two sides, with no tunnelling, diffusion or count of equivalent paths. Where two fragments meet, a constant is per site, and is to be multiplied by both coverages. The adsorbate's atoms vibrate harmonically on a rigid slab, with imaginary modes and those under 50 cm⁻¹ raised to that, which understates the entropy of what is loosely bound. They leave out the layer's own vibrations and the entropy of its arrangements.", "°C": [200, 300, 400], "forward": {"rev-vdW-DF2_zero_point_change_to_the_top_eV": -0.04, "rev-vdW-DF2_prefactor_over_the_top_at_300_°C_per_s": "2.4e+11", "log10_rate_constant_per_s": {"rev-vdW-DF2": [1.6, 3.3, 4.5], "r²SCAN+rVV10": [0.3, 2.3, 3.7], "optB88-vdW": [1.6, 3.3, 4.5], "RPBE": [-2.9, -0.4, 1.4], "range": [4.5, 3.7, 3.1], "range_without_RPBE": [1.3, 1.0, 0.8]}}, "backward": {"rev-vdW-DF2_zero_point_change_to_the_top_eV": -0.01, "rev-vdW-DF2_prefactor_over_the_top_at_300_°C_per_s": "1.2e+12", "log10_rate_constant_per_s": {"rev-vdW-DF2": [-0.4, 1.8, 3.3], "r²SCAN+rVV10": [0.3, 2.4, 3.8], "optB88-vdW": [-1.5, 0.9, 2.6], "RPBE": [-4.6, -1.7, 0.3], "range": [4.9, 4.1, 3.5], "range_without_RPBE": [1.8, 1.5, 1.2]}}, "from_the_gas": {"about": "Of an ideal gas that is trapped at every collision, and then either leaves or takes this step, on 15 sites a nm².", "collisions_per_site_and_s_at_10_Pa": [7900.0, 7200.0, 6600.0], "log10_chance_per_collision": {"rev-vdW-DF2": [-11.4, -9.9, -8.8], "r²SCAN+rVV10": [-12.1, -10.5, -9.3], "optB88-vdW": [-10.5, -9.1, -8.2], "RPBE": [-19.1, -16.2, -14.2], "range": [8.6, 7.1, 6.0], "range_without_RPBE": [1.6, 1.4, 1.1]}}}, "in_rev-vdW-DF2": {"apart": {"SiF4*": "no bond to the slab", "F*": "F to 1 Si", "SiF3*": "Si to 1 Si"}, "along_the_path": {"before": {"eV_against_the_top_on_the_structures_mesh": -0.98, "parting_Si2–F3_Å": 1.57, "bonded": "no bond to the slab"}, "top": {"eV_against_the_top_on_the_structures_mesh": 0.0, "parting_Si2–F3_Å": 1.79, "bonded": "Si to 1 Si; F to 1 Si"}, "after": {"eV_against_the_top_on_the_structures_mesh": -0.53, "parting_Si2–F3_Å": 2.96, "bonded": "Si to 1 Si; F to 1 Si"}}, "at_the_top": {"bonds_to_the_slab_Å": {"Si2–Si(l)": [2.48], "F3–Si(l)": [2.17]}, "own_bonds_Å": {"F1–Si2": 1.61, "Si2–F3": 1.79, "Si2–F4": 1.67, "Si2–F5": 1.61}, "bader_charge_e": -0.58, "bader_charges_e": {"F1": -0.84, "Si2": 2.83, "F3": -0.85, "F4": -0.87, "F5": -0.84}, "work_function_eV": {"the_layer_alone": 4.31, "with_it": 5.44}, "wavenumbers_cm-1": "52i 45 54 78 102 159 183 326 350 368 422 454 697 769 894", "structure_Å": "F1 0.00 0.00 5.24; Si2 0.24 1.37 4.43; F3 1.98 0.95 4.31; F4 -1.38 1.73 4.30; F5 0.62 2.66 5.30; Si(l) 0.43 1.44 1.96; Si(l) 2.71 0.65 2.29"}}, "notes": ["SiF4* is taken as it lands from the gas, with no full bond from its Si to the slab. A form with one may be much lower, and may be the one in which it lands on another face."], "notes_on_the_results": {"doubts": ["F* moves an atom of the slab or the layer by 0.81 Å, so it doesn't simply lie on the face as that was cut."]}, "run_times": ["a search for a fragment's layers with the learned potential PET-MAD (84 atoms): 1,604 s on 16 vCPUs (AMD EPYC).", "anneals by molecular dynamics, and relaxations with a learned potential, and not DFT (78 atoms): 102 s on one shared H100.", "relaxations with a learned potential, and not DFT (78 atoms): 2 s on one shared H100.", "rev-vdW-DF2 relaxation of a slab in our DFT code, 5 runs (78 atoms): 47 to 91 s each on 16 vCPUs (AMD EPYC).", "rev-vdW-DF2 single point on a slab in our DFT code, with a search for lower electronic states, 4 runs (78 to 83 atoms): 35 to 256 s each on 16 vCPUs (AMD EPYC, Intel Xeon).", "a search for a fragment's poses with the learned potential PET-MAD (83 atoms): 714 s on 16 vCPUs (Intel Xeon).", "a search for a step's saddles with the learned potential PET-MAD (83 atoms): 2,217 s on 16 vCPUs (Intel Xeon).", "rev-vdW-DF2 search for a saddle and its ends in our DFT code, with the learned potential PET-MAD choosing the steps (83 atoms): 1,503 s on 16 vCPUs (Intel Xeon).", "r²SCAN+rVV10 single point on a slab in our DFT code, with a search for lower electronic states, 2 runs (78 to 83 atoms): 134 to 250 s each on 16 vCPUs (Intel Xeon).", "optB88-vdW single point on a slab in our DFT code, with a search for lower electronic states, 2 runs (78 to 83 atoms): 30 to 54 s each on 16 vCPUs (AMD EPYC, Intel Xeon).", "RPBE single point on a slab in our DFT code, with a search for lower electronic states, 2 runs (78 to 83 atoms): 29 to 43 s each on 16 vCPUs (AMD EPYC, Intel Xeon).", "rev-vdW-DF2 force constants of an adsorbate by finite differences in our DFT code (83 atoms): 276 s on 16 vCPUs (AMD EPYC)."]}